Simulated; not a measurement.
{"series": "Gases splitting across Ge–S in amorphous GeS₂", "what_changes": "the gas", "about": "These values are gathered from the members' own records, and the series may have further members that aren't given here. A pair of members is compared in the methods that have both. The methods disagree on it if two put it in opposite orders, each by more than any stated margin, and it's otherwise too close to tell if one is within that margin. Signs are counted likewise. A percentage is null where the mean size is within the margin. Agreement between methods doesn't show that they're right.", "quantities": [{"quantity": "the lowest top over the free gas, in eV", "methods_and_checks": ["Plane-wave PAW DFT in VASP 6.6.1, at Γ, in periodic amorphous cells with no surface, which a learned potential quenched or annealed and DFT relaxed. The learned potential PET-MAD searched the bonds, and r²SCAN+rVV10 repeated a few. The other methods are single points at its structures. A molecule H–Y splits across a bond M–X, to give M–Y and X–H. It reacts, with no second one to help it, and energies have no zero-point term. A top is a path's highest saddle, and its barrier counts from the lowest minimum found before it, inside the film. A lowest value is among the few bonds that DFT repeated, and a typical one is a mean over about three near the potential's median. Energies over the free gas include the strain of making room in a cell of fixed volume, which a surface would spare, and which can outweigh the bonds' own energies in a dense film or for a large molecule. At a metal, Y usually ends among several cations, of which M is only one and needn't be the nearest, so a film's different bonds can give much the same products. In a silicate X may have no second Si, so that the reaction there cuts no bridge between two Si. These reactions missed our thin check against measurements: the lowest energies of reaction were about 1.1 eV (530%) too low, the measured ones lay between our lowest and typical ones, and one of three orders was wrong. In small molecules all four functionals put such tops about 0.2 eV (15%) under CCSD(T)'s, so their agreement doesn't bound the error. A typical value is also unsure by about 0.2 eV (11 to 27%), from the choice of bonds. In films with a metal, a harder search moved values by up to 0.4 eV (about half their size), and a large molecule's typical ones by far more."], "members": [{"member": "H₂", "note": "The path's stretches weren't all joined by saddles' own descents, so it may have a further hump.", "r²SCAN+rVV10": 0.58, "r²SCAN": 0.68, "rev-vdW-DF2": 0.61, "PBE0-D3(BJ)": 0.56}, {"member": "NH₃", "note": "M and X stay bonded.", "r²SCAN+rVV10": -0.29, "r²SCAN": -0.06, "rev-vdW-DF2": -0.17, "PBE0-D3(BJ)": -0.28}, {"member": "H₂O", "note": "M and X stay bonded.", "r²SCAN+rVV10": -0.29, "r²SCAN": -0.11, "rev-vdW-DF2": -0.17, "PBE0-D3(BJ)": -0.19}, {"member": "CH₃OH", "r²SCAN+rVV10": -0.38, "r²SCAN": -0.01, "rev-vdW-DF2": -0.27, "PBE0-D3(BJ)": -0.26}, {"member": "HF", "note": "Of the 6 bonds studied, the molecule splits at another bond first at 1. With the gas taken from the path's start, the film relaxes to a form 0.26 eV over its first, so energies over the bare film may be too high by as much, and the barrier off by as much. The path's stretches weren't all joined by saddles' own descents, so it may have a further hump.", "r²SCAN+rVV10": 0.0, "r²SCAN": 0.16, "rev-vdW-DF2": 0.0, "PBE0-D3(BJ)": 0.09}, {"member": "H₂S", "note": "M and X stay bonded.", "r²SCAN+rVV10": -0.3, "r²SCAN": 0.01, "rev-vdW-DF2": -0.24, "PBE0-D3(BJ)": -0.35}, {"member": "HCl", "note": "Of the 7 bonds studied, the molecule splits at another bond first at 2. M and X stay bonded.", "r²SCAN+rVV10": -0.12, "r²SCAN": 0.16, "rev-vdW-DF2": -0.1, "PBE0-D3(BJ)": -0.09}, {"member": "HBr", "note": "Of the 6 bonds studied, the molecule splits at another bond first at 1.", "r²SCAN+rVV10": -0.17, "r²SCAN": 0.16, "rev-vdW-DF2": -0.16, "PBE0-D3(BJ)": -0.24}], "agreement": {"margin": 0.1, "all methods": {"on_each_member's_sign": {"agree": 2, "disagree": 2, "too_close_to_tell": 4}, "on_each_pair's_order": {"agree": 13, "disagree": 1, "too_close_to_tell": 14}}, "r²SCAN against r²SCAN+rVV10": {"on_each_member's_sign": {"agree": 2, "disagree": 2, "too_close_to_tell": 4}, "on_each_pair's_order": {"agree": 19, "disagree": 0, "too_close_to_tell": 9}, "mean_difference": 0.245, "mean_absolute_difference_as_percent_of_the_mean_size": 92.0, "mean_absolute_difference_in_changes_between_members_as_percent_of_their_mean_size": 35.9}, "rev-vdW-DF2 against r²SCAN+rVV10": {"on_each_member's_sign": {"agree": 6, "disagree": 0, "too_close_to_tell": 2}, "on_each_pair's_order": {"agree": 15, "disagree": 0, "too_close_to_tell": 13}, "mean_difference": 0.0587, "mean_absolute_difference_as_percent_of_the_mean_size": 22.1, "mean_absolute_difference_in_changes_between_members_as_percent_of_their_mean_size": 19.1}, "PBE0-D3(BJ) against r²SCAN+rVV10": {"on_each_member's_sign": {"agree": 6, "disagree": 0, "too_close_to_tell": 2}, "on_each_pair's_order": {"agree": 17, "disagree": 0, "too_close_to_tell": 11}, "mean_difference": 0.0263, "mean_absolute_difference_as_percent_of_the_mean_size": 23.0, "mean_absolute_difference_in_changes_between_members_as_percent_of_their_mean_size": 27.5}}}, {"quantity": "the barrier at the bond with the lowest top, in eV", "methods_and_checks": ["Plane-wave PAW DFT in VASP 6.6.1, at Γ, in periodic amorphous cells with no surface, which a learned potential quenched or annealed and DFT relaxed. The learned potential PET-MAD searched the bonds, and r²SCAN+rVV10 repeated a few. The other methods are single points at its structures. A molecule H–Y splits across a bond M–X, to give M–Y and X–H. It reacts, with no second one to help it, and energies have no zero-point term. A top is a path's highest saddle, and its barrier counts from the lowest minimum found before it, inside the film. A lowest value is among the few bonds that DFT repeated, and a typical one is a mean over about three near the potential's median. Energies over the free gas include the strain of making room in a cell of fixed volume, which a surface would spare, and which can outweigh the bonds' own energies in a dense film or for a large molecule. At a metal, Y usually ends among several cations, of which M is only one and needn't be the nearest, so a film's different bonds can give much the same products. In a silicate X may have no second Si, so that the reaction there cuts no bridge between two Si. These reactions missed our thin check against measurements: the lowest energies of reaction were about 1.1 eV (530%) too low, the measured ones lay between our lowest and typical ones, and one of three orders was wrong. In small molecules all four functionals put such tops about 0.2 eV (15%) under CCSD(T)'s, so their agreement doesn't bound the error. A typical value is also unsure by about 0.2 eV (11 to 27%), from the choice of bonds. In films with a metal, a harder search moved values by up to 0.4 eV (about half their size), and a large molecule's typical ones by far more."], "members": [{"member": "H₂", "note": "The path's stretches weren't all joined by saddles' own descents, so it may have a further hump.", "r²SCAN+rVV10": 0.62, "r²SCAN": 0.63, "rev-vdW-DF2": 0.66, "PBE0-D3(BJ)": 0.64}, {"member": "NH₃", "note": "M and X stay bonded.", "r²SCAN+rVV10": 1.67, "r²SCAN": 1.67, "rev-vdW-DF2": 1.55, "PBE0-D3(BJ)": 1.75}, {"member": "H₂O", "note": "M and X stay bonded.", "r²SCAN+rVV10": 1.15, "r²SCAN": 1.15, "rev-vdW-DF2": 1.04, "PBE0-D3(BJ)": 1.22}, {"member": "CH₃OH", "r²SCAN+rVV10": 1.06, "r²SCAN": 1.08, "rev-vdW-DF2": 0.98, "PBE0-D3(BJ)": 1.18}, {"member": "HF", "note": "Of the 6 bonds studied, the molecule splits at another bond first at 1. With the gas taken from the path's start, the film relaxes to a form 0.26 eV over its first, so energies over the bare film may be too high by as much, and the barrier off by as much. The path's stretches weren't all joined by saddles' own descents, so it may have a further hump.", "r²SCAN+rVV10": 0.18, "r²SCAN": 0.18, "rev-vdW-DF2": 0.15, "PBE0-D3(BJ)": 0.11}, {"member": "H₂S", "note": "M and X stay bonded.", "r²SCAN+rVV10": 0.82, "r²SCAN": 0.82, "rev-vdW-DF2": 0.78, "PBE0-D3(BJ)": 0.87}, {"member": "HCl", "note": "Of the 7 bonds studied, the molecule splits at another bond first at 2. M and X stay bonded.", "r²SCAN+rVV10": 0.05, "r²SCAN": 0.05, "rev-vdW-DF2": 0.04, "PBE0-D3(BJ)": 0.11}, {"member": "HBr", "note": "Of the 6 bonds studied, the molecule splits at another bond first at 1.", "r²SCAN+rVV10": 0.03, "r²SCAN": 0.03, "rev-vdW-DF2": 0.03, "PBE0-D3(BJ)": 0.01}], "agreement": {"margin": 0.1, "all methods": {"on_each_member's_sign": {"agree": 6, "disagree": 0, "too_close_to_tell": 2}, "on_each_pair's_order": {"agree": 24, "disagree": 0, "too_close_to_tell": 4}}, "r²SCAN against r²SCAN+rVV10": {"on_each_member's_sign": {"agree": 6, "disagree": 0, "too_close_to_tell": 2}, "on_each_pair's_order": {"agree": 26, "disagree": 0, "too_close_to_tell": 2}, "mean_difference": 0.00375, "mean_absolute_difference_as_percent_of_the_mean_size": 0.5, "mean_absolute_difference_in_changes_between_members_as_percent_of_their_mean_size": 1.0}, "rev-vdW-DF2 against r²SCAN+rVV10": {"on_each_member's_sign": {"agree": 6, "disagree": 0, "too_close_to_tell": 2}, "on_each_pair's_order": {"agree": 26, "disagree": 0, "too_close_to_tell": 2}, "mean_difference": -0.0437, "mean_absolute_difference_as_percent_of_the_mean_size": 7.7, "mean_absolute_difference_in_changes_between_members_as_percent_of_their_mean_size": 9.5}, "PBE0-D3(BJ) against r²SCAN+rVV10": {"on_each_member's_sign": {"agree": 6, "disagree": 0, "too_close_to_tell": 2}, "on_each_pair's_order": {"agree": 24, "disagree": 0, "too_close_to_tell": 4}, "mean_difference": 0.0388, "mean_absolute_difference_as_percent_of_the_mean_size": 8.8, "mean_absolute_difference_in_changes_between_members_as_percent_of_their_mean_size": 10.0}}}, {"quantity": "the lowest energy of reaction, in eV", "methods_and_checks": ["Plane-wave PAW DFT in VASP 6.6.1, at Γ, in periodic amorphous cells with no surface, which a learned potential quenched or annealed and DFT relaxed. The learned potential PET-MAD searched the bonds, and r²SCAN+rVV10 repeated a few. The other methods are single points at its structures. A molecule H–Y splits across a bond M–X, to give M–Y and X–H. It reacts, with no second one to help it, and energies have no zero-point term. A top is a path's highest saddle, and its barrier counts from the lowest minimum found before it, inside the film. A lowest value is among the few bonds that DFT repeated, and a typical one is a mean over about three near the potential's median. Energies over the free gas include the strain of making room in a cell of fixed volume, which a surface would spare, and which can outweigh the bonds' own energies in a dense film or for a large molecule. At a metal, Y usually ends among several cations, of which M is only one and needn't be the nearest, so a film's different bonds can give much the same products. In a silicate X may have no second Si, so that the reaction there cuts no bridge between two Si. These reactions missed our thin check against measurements: the lowest energies of reaction were about 1.1 eV (530%) too low, the measured ones lay between our lowest and typical ones, and one of three orders was wrong. In small molecules all four functionals put such tops about 0.2 eV (15%) under CCSD(T)'s, so their agreement doesn't bound the error. A typical value is also unsure by about 0.2 eV (11 to 27%), from the choice of bonds. In films with a metal, a harder search moved values by up to 0.4 eV (about half their size), and a large molecule's typical ones by far more."], "members": [{"member": "H₂", "note": "M and X stay bonded.", "r²SCAN+rVV10": -0.63, "r²SCAN": -0.55, "rev-vdW-DF2": -0.48, "PBE0-D3(BJ)": -0.72}, {"member": "NH₃", "note": "M and X stay bonded.", "r²SCAN+rVV10": -0.67, "r²SCAN": -0.44, "rev-vdW-DF2": -0.53, "PBE0-D3(BJ)": -0.68}, {"member": "H₂O", "note": "M and X stay bonded.", "r²SCAN+rVV10": -0.82, "r²SCAN": -0.65, "rev-vdW-DF2": -0.66, "PBE0-D3(BJ)": -0.77}, {"member": "CH₃OH", "note": "M and X stay bonded.", "r²SCAN+rVV10": -0.83, "r²SCAN": -0.48, "rev-vdW-DF2": -0.68, "PBE0-D3(BJ)": -0.77}, {"member": "HF", "note": "M and X stay bonded.", "r²SCAN+rVV10": -0.84, "r²SCAN": -0.71, "rev-vdW-DF2": -0.69, "PBE0-D3(BJ)": -0.7}, {"member": "H₂S", "note": "M and X stay bonded.", "r²SCAN+rVV10": -0.93, "r²SCAN": -0.63, "rev-vdW-DF2": -0.86, "PBE0-D3(BJ)": -1.04}, {"member": "HCl", "note": "M and X stay bonded.", "r²SCAN+rVV10": -0.88, "r²SCAN": -0.62, "rev-vdW-DF2": -0.75, "PBE0-D3(BJ)": -0.89}, {"member": "HBr", "note": "M and X stay bonded.", "r²SCAN+rVV10": -1.09, "r²SCAN": -0.79, "rev-vdW-DF2": -1.02, "PBE0-D3(BJ)": -1.17}], "agreement": {"margin": 0.1, "all methods": {"on_each_member's_sign": {"agree": 8, "disagree": 0}, "on_each_pair's_order": {"agree": 8, "disagree": 0, "too_close_to_tell": 20}}, "r²SCAN against r²SCAN+rVV10": {"on_each_member's_sign": {"agree": 8, "disagree": 0}, "on_each_pair's_order": {"agree": 11, "disagree": 0, "too_close_to_tell": 17}, "mean_difference": 0.228, "mean_absolute_difference_as_percent_of_the_mean_size": 27.2, "mean_absolute_difference_in_changes_between_members_as_percent_of_their_mean_size": 67.1}, "rev-vdW-DF2 against r²SCAN+rVV10": {"on_each_member's_sign": {"agree": 8, "disagree": 0}, "on_each_pair's_order": {"agree": 18, "disagree": 0, "too_close_to_tell": 10}, "mean_difference": 0.128, "mean_absolute_difference_as_percent_of_the_mean_size": 15.2, "mean_absolute_difference_in_changes_between_members_as_percent_of_their_mean_size": 23.4}, "PBE0-D3(BJ) against r²SCAN+rVV10": {"on_each_member's_sign": {"agree": 8, "disagree": 0}, "on_each_pair's_order": {"agree": 12, "disagree": 0, "too_close_to_tell": 16}, "mean_difference": -0.00625, "mean_absolute_difference_as_percent_of_the_mean_size": 8.2, "mean_absolute_difference_in_changes_between_members_as_percent_of_their_mean_size": 61.4}}}, {"quantity": "a typical top over the free gas, in eV", "methods_and_checks": ["Plane-wave PAW DFT in VASP 6.6.1, at Γ, in periodic amorphous cells with no surface, which a learned potential quenched or annealed and DFT relaxed. The learned potential PET-MAD searched the bonds, and r²SCAN+rVV10 repeated a few. The other methods are single points at its structures. A molecule H–Y splits across a bond M–X, to give M–Y and X–H. It reacts, with no second one to help it, and energies have no zero-point term. A top is a path's highest saddle, and its barrier counts from the lowest minimum found before it, inside the film. A lowest value is among the few bonds that DFT repeated, and a typical one is a mean over about three near the potential's median. Energies over the free gas include the strain of making room in a cell of fixed volume, which a surface would spare, and which can outweigh the bonds' own energies in a dense film or for a large molecule. At a metal, Y usually ends among several cations, of which M is only one and needn't be the nearest, so a film's different bonds can give much the same products. In a silicate X may have no second Si, so that the reaction there cuts no bridge between two Si. These reactions missed our thin check against measurements: the lowest energies of reaction were about 1.1 eV (530%) too low, the measured ones lay between our lowest and typical ones, and one of three orders was wrong. In small molecules all four functionals put such tops about 0.2 eV (15%) under CCSD(T)'s, so their agreement doesn't bound the error. A typical value is also unsure by about 0.2 eV (11 to 27%), from the choice of bonds. In films with a metal, a harder search moved values by up to 0.4 eV (about half their size), and a large molecule's typical ones by far more."], "members": [{"member": "H₂", "note": "It's over 3 bonds.", "r²SCAN+rVV10": 2.03, "r²SCAN": 2.13, "rev-vdW-DF2": 1.93, "PBE0-D3(BJ)": 2.06}, {"member": "NH₃", "note": "It's over 3 bonds. A doubt at one of them: The path's own end is only 0.04 eV under its top, so the way on to the products' lowest form may pass higher.", "r²SCAN+rVV10": 1.01, "r²SCAN": 1.25, "rev-vdW-DF2": 1.0, "PBE0-D3(BJ)": 1.07}, {"member": "H₂O", "note": "It's over 3 bonds. A doubt at one of them: The path's stretches weren't all joined by saddles' own descents, so it may have a further hump. The path's own end is only 0.08 eV under its top, so the way on to the products' lowest form may pass higher.", "r²SCAN+rVV10": 0.74, "r²SCAN": 0.94, "rev-vdW-DF2": 0.75, "PBE0-D3(BJ)": 0.85}, {"member": "CH₃OH", "note": "It's over 3 bonds. A doubt at one of them: The path's stretches weren't all joined by saddles' own descents, so it may have a further hump.", "r²SCAN+rVV10": 0.81, "r²SCAN": 1.19, "rev-vdW-DF2": 0.81, "PBE0-D3(BJ)": 0.95}, {"member": "HF", "note": "It's over 3 bonds.", "r²SCAN+rVV10": 0.94, "r²SCAN": 1.09, "rev-vdW-DF2": 0.89, "PBE0-D3(BJ)": 1.17}, {"member": "H₂S", "note": "It's over 3 bonds.", "r²SCAN+rVV10": 1.19, "r²SCAN": 1.52, "rev-vdW-DF2": 1.06, "PBE0-D3(BJ)": 1.18}, {"member": "HCl", "note": "It's over 3 bonds. A doubt at one of them: The path's stretches weren't all joined by saddles' own descents, so it may have a further hump.", "r²SCAN+rVV10": 0.95, "r²SCAN": 1.22, "rev-vdW-DF2": 0.83, "PBE0-D3(BJ)": 1.03}, {"member": "HBr", "note": "It's over 3 bonds.", "r²SCAN+rVV10": 0.83, "r²SCAN": 1.15, "rev-vdW-DF2": 0.69, "PBE0-D3(BJ)": 0.83}], "agreement": {"margin": 0.1, "all methods": {"on_each_member's_sign": {"agree": 8, "disagree": 0}, "on_each_pair's_order": {"agree": 13, "disagree": 1, "too_close_to_tell": 14}}, "r²SCAN against r²SCAN+rVV10": {"on_each_member's_sign": {"agree": 8, "disagree": 0}, "on_each_pair's_order": {"agree": 16, "disagree": 0, "too_close_to_tell": 12}, "mean_difference": 0.249, "mean_absolute_difference_as_percent_of_the_mean_size": 23.4, "mean_absolute_difference_in_changes_between_members_as_percent_of_their_mean_size": 28.3}, "rev-vdW-DF2 against r²SCAN+rVV10": {"on_each_member's_sign": {"agree": 8, "disagree": 0}, "on_each_pair's_order": {"agree": 18, "disagree": 0, "too_close_to_tell": 10}, "mean_difference": -0.0675, "mean_absolute_difference_as_percent_of_the_mean_size": 6.6, "mean_absolute_difference_in_changes_between_members_as_percent_of_their_mean_size": 18.1}, "PBE0-D3(BJ) against r²SCAN+rVV10": {"on_each_member's_sign": {"agree": 8, "disagree": 0}, "on_each_pair's_order": {"agree": 20, "disagree": 0, "too_close_to_tell": 8}, "mean_difference": 0.08, "mean_absolute_difference_as_percent_of_the_mean_size": 7.8, "mean_absolute_difference_in_changes_between_members_as_percent_of_their_mean_size": 23.0}}}, {"quantity": "a typical barrier, in eV", "methods_and_checks": ["Plane-wave PAW DFT in VASP 6.6.1, at Γ, in periodic amorphous cells with no surface, which a learned potential quenched or annealed and DFT relaxed. The learned potential PET-MAD searched the bonds, and r²SCAN+rVV10 repeated a few. The other methods are single points at its structures. A molecule H–Y splits across a bond M–X, to give M–Y and X–H. It reacts, with no second one to help it, and energies have no zero-point term. A top is a path's highest saddle, and its barrier counts from the lowest minimum found before it, inside the film. A lowest value is among the few bonds that DFT repeated, and a typical one is a mean over about three near the potential's median. Energies over the free gas include the strain of making room in a cell of fixed volume, which a surface would spare, and which can outweigh the bonds' own energies in a dense film or for a large molecule. At a metal, Y usually ends among several cations, of which M is only one and needn't be the nearest, so a film's different bonds can give much the same products. In a silicate X may have no second Si, so that the reaction there cuts no bridge between two Si. These reactions missed our thin check against measurements: the lowest energies of reaction were about 1.1 eV (530%) too low, the measured ones lay between our lowest and typical ones, and one of three orders was wrong. In small molecules all four functionals put such tops about 0.2 eV (15%) under CCSD(T)'s, so their agreement doesn't bound the error. A typical value is also unsure by about 0.2 eV (11 to 27%), from the choice of bonds. In films with a metal, a harder search moved values by up to 0.4 eV (about half their size), and a large molecule's typical ones by far more."], "members": [{"member": "H₂", "note": "It's over 3 bonds.", "r²SCAN+rVV10": 2.0, "r²SCAN": 2.01, "rev-vdW-DF2": 1.89, "PBE0-D3(BJ)": 2.06}, {"member": "NH₃", "note": "It's over 3 bonds. A doubt at one of them: The path's own end is only 0.04 eV under its top, so the way on to the products' lowest form may pass higher.", "r²SCAN+rVV10": 1.26, "r²SCAN": 1.26, "rev-vdW-DF2": 1.18, "PBE0-D3(BJ)": 1.29}, {"member": "H₂O", "note": "It's over 3 bonds. A doubt at one of them: The path's stretches weren't all joined by saddles' own descents, so it may have a further hump. The path's own end is only 0.08 eV under its top, so the way on to the products' lowest form may pass higher.", "r²SCAN+rVV10": 0.96, "r²SCAN": 0.96, "rev-vdW-DF2": 0.88, "PBE0-D3(BJ)": 1.03}, {"member": "CH₃OH", "note": "It's over 3 bonds. A doubt at one of them: The path's stretches weren't all joined by saddles' own descents, so it may have a further hump.", "r²SCAN+rVV10": 0.77, "r²SCAN": 0.78, "rev-vdW-DF2": 0.73, "PBE0-D3(BJ)": 0.85}, {"member": "HF", "note": "It's over 3 bonds.", "r²SCAN+rVV10": 1.09, "r²SCAN": 1.1, "rev-vdW-DF2": 0.97, "PBE0-D3(BJ)": 1.22}, {"member": "H₂S", "note": "It's over 3 bonds.", "r²SCAN+rVV10": 0.98, "r²SCAN": 0.98, "rev-vdW-DF2": 0.88, "PBE0-D3(BJ)": 1.07}, {"member": "HCl", "note": "It's over 3 bonds. A doubt at one of them: The path's stretches weren't all joined by saddles' own descents, so it may have a further hump.", "r²SCAN+rVV10": 1.11, "r²SCAN": 1.12, "rev-vdW-DF2": 0.98, "PBE0-D3(BJ)": 1.24}, {"member": "HBr", "note": "It's over 3 bonds.", "r²SCAN+rVV10": 0.92, "r²SCAN": 0.93, "rev-vdW-DF2": 0.8, "PBE0-D3(BJ)": 1.01}], "agreement": {"margin": 0.1, "all methods": {"on_each_member's_sign": {"agree": 8, "disagree": 0}, "on_each_pair's_order": {"agree": 17, "disagree": 0, "too_close_to_tell": 11}}, "r²SCAN against r²SCAN+rVV10": {"on_each_member's_sign": {"agree": 8, "disagree": 0}, "on_each_pair's_order": {"agree": 24, "disagree": 0, "too_close_to_tell": 4}, "mean_difference": 0.00625, "mean_absolute_difference_as_percent_of_the_mean_size": 0.6, "mean_absolute_difference_in_changes_between_members_as_percent_of_their_mean_size": 1.4}, "rev-vdW-DF2 against r²SCAN+rVV10": {"on_each_member's_sign": {"agree": 8, "disagree": 0}, "on_each_pair's_order": {"agree": 19, "disagree": 0, "too_close_to_tell": 9}, "mean_difference": -0.0975, "mean_absolute_difference_as_percent_of_the_mean_size": 8.6, "mean_absolute_difference_in_changes_between_members_as_percent_of_their_mean_size": 8.8}, "PBE0-D3(BJ) against r²SCAN+rVV10": {"on_each_member's_sign": {"agree": 8, "disagree": 0}, "on_each_pair's_order": {"agree": 22, "disagree": 0, "too_close_to_tell": 6}, "mean_difference": 0.085, "mean_absolute_difference_as_percent_of_the_mean_size": 7.5, "mean_absolute_difference_in_changes_between_members_as_percent_of_their_mean_size": 10.3}}}, {"quantity": "a typical energy of reaction, in eV", "methods_and_checks": ["Plane-wave PAW DFT in VASP 6.6.1, at Γ, in periodic amorphous cells with no surface, which a learned potential quenched or annealed and DFT relaxed. The learned potential PET-MAD searched the bonds, and r²SCAN+rVV10 repeated a few. The other methods are single points at its structures. A molecule H–Y splits across a bond M–X, to give M–Y and X–H. It reacts, with no second one to help it, and energies have no zero-point term. A top is a path's highest saddle, and its barrier counts from the lowest minimum found before it, inside the film. A lowest value is among the few bonds that DFT repeated, and a typical one is a mean over about three near the potential's median. Energies over the free gas include the strain of making room in a cell of fixed volume, which a surface would spare, and which can outweigh the bonds' own energies in a dense film or for a large molecule. At a metal, Y usually ends among several cations, of which M is only one and needn't be the nearest, so a film's different bonds can give much the same products. In a silicate X may have no second Si, so that the reaction there cuts no bridge between two Si. These reactions missed our thin check against measurements: the lowest energies of reaction were about 1.1 eV (530%) too low, the measured ones lay between our lowest and typical ones, and one of three orders was wrong. In small molecules all four functionals put such tops about 0.2 eV (15%) under CCSD(T)'s, so their agreement doesn't bound the error. A typical value is also unsure by about 0.2 eV (11 to 27%), from the choice of bonds. In films with a metal, a harder search moved values by up to 0.4 eV (about half their size), and a large molecule's typical ones by far more."], "members": [{"member": "H₂", "note": "It's over 3 bonds.", "r²SCAN+rVV10": 0.39, "r²SCAN": 0.47, "rev-vdW-DF2": 0.45, "PBE0-D3(BJ)": 0.31}, {"member": "NH₃", "note": "It's over 3 bonds.", "r²SCAN+rVV10": 0.59, "r²SCAN": 0.84, "rev-vdW-DF2": 0.62, "PBE0-D3(BJ)": 0.6}, {"member": "H₂O", "note": "It's over 3 bonds.", "r²SCAN+rVV10": 0.33, "r²SCAN": 0.52, "rev-vdW-DF2": 0.37, "PBE0-D3(BJ)": 0.44}, {"member": "CH₃OH", "note": "It's over 3 bonds.", "r²SCAN+rVV10": 0.36, "r²SCAN": 0.73, "rev-vdW-DF2": 0.42, "PBE0-D3(BJ)": 0.44}, {"member": "HF", "note": "It's over 3 bonds.", "r²SCAN+rVV10": -0.07, "r²SCAN": 0.07, "rev-vdW-DF2": 0.0, "PBE0-D3(BJ)": 0.11}, {"member": "H₂S", "note": "It's over 3 bonds.", "r²SCAN+rVV10": 0.33, "r²SCAN": 0.65, "rev-vdW-DF2": 0.29, "PBE0-D3(BJ)": 0.22}, {"member": "HCl", "note": "It's over 3 bonds.", "r²SCAN+rVV10": 0.02, "r²SCAN": 0.29, "rev-vdW-DF2": 0.0, "PBE0-D3(BJ)": 0.04}, {"member": "HBr", "note": "It's over 3 bonds.", "r²SCAN+rVV10": -0.06, "r²SCAN": 0.26, "rev-vdW-DF2": -0.1, "PBE0-D3(BJ)": -0.11}], "agreement": {"margin": 0.1, "all methods": {"on_each_member's_sign": {"agree": 5, "disagree": 1, "too_close_to_tell": 2}, "on_each_pair's_order": {"agree": 19, "disagree": 3, "too_close_to_tell": 6}}, "r²SCAN against r²SCAN+rVV10": {"on_each_member's_sign": {"agree": 5, "disagree": 0, "too_close_to_tell": 3}, "on_each_pair's_order": {"agree": 19, "disagree": 0, "too_close_to_tell": 9}, "mean_difference": 0.242, "mean_absolute_difference_as_percent_of_the_mean_size": 90.2, "mean_absolute_difference_in_changes_between_members_as_percent_of_their_mean_size": 42.3}, "rev-vdW-DF2 against r²SCAN+rVV10": {"on_each_member's_sign": {"agree": 5, "disagree": 0, "too_close_to_tell": 3}, "on_each_pair's_order": {"agree": 19, "disagree": 0, "too_close_to_tell": 9}, "mean_difference": 0.02, "mean_absolute_difference_as_percent_of_the_mean_size": 16.7, "mean_absolute_difference_in_changes_between_members_as_percent_of_their_mean_size": 19.3}, "PBE0-D3(BJ) against r²SCAN+rVV10": {"on_each_member's_sign": {"agree": 5, "disagree": 0, "too_close_to_tell": 3}, "on_each_pair's_order": {"agree": 19, "disagree": 0, "too_close_to_tell": 9}, "mean_difference": 0.02, "mean_absolute_difference_as_percent_of_the_mean_size": 29.8, "mean_absolute_difference_in_changes_between_members_as_percent_of_their_mean_size": 42.8}}}]}